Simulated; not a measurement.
{"formula": "Li2VOF4", "space_group": "Cc", "property": "effective masses", "method": {"name": "r²SCAN+U without spin–orbit coupling or phonons, as the bare bands' conductivity masses, averaged over each edge's carriers at 300 K", "program": "The DFT code and BoltzTraP2 26.3.1"}, "notes": ["A carrier's mass is the harmonic mean over directions.", "The distance to the next band is the least at one k-point, among the states within 0.1 eV of the edge.", "A density-of-states mass is that of one band with both spins which would hold as many carriers.", "The moments are held in their order, which a real crystal may have lost at 300 K. Another order, even of nearly the same energy, can halve or double a heavy mass.", "Values are capped at 50 mₑ. A heavier mass is only rough, and the interpolation's noise can make it far too light.", "These masses can depend strongly on the U, and with the same U two codes differed by a quarter in one of our tests. Real carriers in such a crystal may hop as small polarons, which are left out.", "Coordinates of k are in the reciprocal axes of the conventional cell.", "The remaining notes are on the crystal's structure and ground state.", "In our tests on five chlorides and bromides, the gap in r²SCAN with a U was up to 1.5 eV too narrow. We have tested no fluoride, whose gap may be several eV too narrow.", "r²SCAN+U can choose the wrong magnetic order, or give one to a crystal that really has none.", "A U can give moments to a compound with one d electron that really has none, as it does the metal SrVO₃, and VO₂, whose ions really pair."], "caution": "Some of these results are doubtful; see the notes after them.", "structure": {"cell": {"a": 10.009, "b": 5.011, "c": 7.041, "beta": 111.79}, "sites": [["Li", "4a", 0, -0.0053, 0], ["Li", "4a", 0.2246, 0.4817, 0.0322], ["V", "4a", 0.3662, 0.0226, 0.7324], ["O", "4a", 0.3674, 0.1579, 0.5201], ["F", "4a", 0.0472, 0.3474, 0.415], ["F", "4a", 0.1834, 0.1488, 0.1266], ["F", "4a", 0.2819, 0.3241, 0.814], ["F", "4a", 0.4483, 0.3198, 0.2218]], "relaxed_in": "r²SCAN+U (U = 1 eV on V)", "starting_structure": "a calculated one from the Materials Project"}, "values": {"electron_mass_mₑ": 4.4, "electron_masses_by_direction_mₑ": {"along c": 1.6, "along b": 16, "normal to the bc plane": "over 50"}, "electron_density_of_states_mass_mₑ": 8.0, "effective_density_of_conduction_states_at_300_K_per_cm3": 5.7e+20, "conduction_bottom_at": "zone-boundary point k = (0.5, 0.5, 0)", "distance_to_the_next_conduction_band_of_its_spin_eV": 0.01, "distance_to_the_conduction_bottom_of_the_other_spin_eV": 0.81, "hole_mass_mₑ": "over 50", "hole_masses_by_direction_mₑ": {"at 2° from a": 31, "along b": "over 50", "at 2° from the normal to the ab plane": "over 50"}, "hole_density_of_states_mass_mₑ": 23, "effective_density_of_valence_states_at_300_K_per_cm3": 2.8e+21, "valence_top_at": "zone-boundary point k = (1, 0, 0)", "distance_to_the_next_valence_band_of_its_spin_eV": 0.0, "distance_to_the_valence_top_of_the_other_spin_eV": 2.33}, "ground_state": {"method": "r²SCAN+U", "program": "dft", "energy_above_hull_meV_per_atom": 7, "magnetic_order": "ferromagnetic", "kind_of_order_is_decided_in_this_method": false}, "notes_on_the_results": {"notes": ["Electrons, whose edge lies at the zone-boundary point k = (0.5, 0.5, 0): 1.63 mₑ along c, 15.7 along b and 88 normal to the bc plane, with a harmonic mean of 4.35. Their density-of-states mass, that of one band with both spins which would hold as many carriers as all their valleys do, is 7.98 mₑ. At the edge's own wavevector, the next band of its spin lies 0.09 eV higher. Among the states within 0.1 eV of the edge, that vertical distance falls to about 0.01 eV. The other spin's edge lies about 0.81 eV higher.", "Holes, whose edge lies at the zone-boundary point k = (1, 0, 0): 31.1 mₑ at 2° from a, 110 along b and 580 at 2° from the normal to the ab plane, with a harmonic mean of 70. Their density-of-states mass, that of one band with both spins which would hold as many carriers as all their valleys do, is 23.2 mₑ. At the edge's own wavevector, the next band of its spin lies 0.03 eV lower. Among the states within 0.1 eV of the edge, that vertical distance falls to zero. The other spin's edge lies about 2.33 eV lower.", "HSE06 puts the conduction bottom at zone-boundary point k = (1, 0, 0), so the electrons' masses may differ from these.", "The gap of these bands, 1.91 eV, is well under HSE06's, 3.72, but HSE06 can overstate the gaps of such compounds, so either may be the nearer.", "The remaining notes are on the crystal's structure and ground state.", "The magnetic order is undecided, since the lowest states are too close to rank with confidence."], "on_the_method": {"known_error": "We have no test on magnets or on bands as narrow as its electrons' and holes', whose masses depend strongly on the functional and the U, and whose real carriers often hop as small polarons."}}, "run_times": {"this_property": ["r²SCAN+U single point with band energies, 5 runs (16 atoms, 240 k-points, spin-polarised): from 19 s (bands at 1 k-point) to 79 s (bands at 320 k-points) on 16 vCPUs (Intel Xeon), summing to 4.1 min.", "BoltzTraP2, band interpolation and Boltzmann transport (16 atoms, 6 bands, 348 irreducible k-points): 8 s on 4 vCPUs (Intel Xeon).", "Together these used 67 vCPU-minutes."]}}